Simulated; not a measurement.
{"formula": "Co8Al", "space_group": "I4/mmm", "property": "phonon spectrum", "method": {"name": "harmonic phonons by finite displacements in r²SCAN", "program": "The DFT code for the forces and phonopy 4.13 for the interpolation, with our own scripts for the force constants and sums", "known_error": "In our tests on crystals that r²SCAN makes magnetic metals, the highest optical frequency at Γ, without any longitudinal shift, was typically 4% from the measured one and at worst 19% (12 crystals), but it gave a stable ferromagnet (hcp Co) a large imaginary mode in two programs."}, "notes": ["The force constants are from frozen waves at 8 distinct wavevectors, on a superlattice that is at least 15 Å across.", "The k-mesh stands for a supercell 45 Å across, and not the 48 or more that we aim at in a metal, to keep within our limits on one calculation's memory and time.", "The electrons are smeared by 0.15 eV, which weakens any anomaly that comes from the Fermi surface.", "The sums over the modes are given whether or not the crystal survives to each temperature, and leave out anharmonicity, thermal expansion, the electrons' part and the spins' part.", "The k-points can move a metal's low modes far: in our tests a denser mesh raised one by half in one metal, and made a large imaginary one real in another.", "An instability that the Fermi surface causes between the calculated wavevectors could be missed, as could a weak one to a uniform strain.", "The Debye temperature is that of a Debye spectrum with the same mean frequency, and can lie far from the usual one, which rests on the sound waves.", "The dispersion's lines are in the reciprocal axes of the conventional cell, and run from Γ up to the wave that doubles the primitive cell. A point with * is interpolated, which is least sure for the lowest branches, and can make a real mode imaginary.", "Wavevectors q are in the reciprocal axes of the conventional cell. After ≡ comes the shortest equivalent one.", "The remaining notes are on the crystal's structure and ground state.", "r²SCAN puts the magnetic metals Cr, Fe and Co too low in energy beside many of their compounds, so one that has been made can seem unstable, most of all where that element is among its competing phases.", "r²SCAN can give a metal moments that are too large, or that the real one lacks, and can choose the wrong order."], "structure": {"cell": {"a": 7.509, "c": 3.536}, "sites": [["Co", "8h", 0.3285, 0.3285, 0], ["Co", "8i", 0.3389, 0, 0], ["Al", "2a", 0, 0, 0]], "relaxed_in": "r²SCAN", "starting_structure": "a calculated one from the Alexandria database"}, "values": {"has_imaginary_modes": false, "highest_frequency_cm-1": 353, "optical_frequencies_at_gamma_cm-1": [181, 181, 181, 184, 185, 190, 199, 199, 203, 203, 204, 210, 243, 253, 258, 258, 262, 262, 269, 274, 278, 331, 331, 334], "frequencies_at_zone_boundary_cm-1": {"q = (0, 0, 1) ≡ (1, 0, 0)": [88, 101, 101, 112, 150, 170, 170, 204, 205, 216, 216, 220, 221, 229, 229, 231, 231, 240, 240, 244, 246, 265, 279, 280, 333, 333, 344], "q = (1/2, 1/2, 0)": [112, 112, 133, 139, 146, 162, 173, 185, 193, 194, 203, 210, 212, 222, 225, 233, 237, 240, 243, 258, 258, 264, 272, 275, 337, 338, 344], "q = (1/2, 0, 1/2)": [139, 146, 151, 154, 156, 157, 158, 162, 164, 171, 184, 191, 209, 213, 214, 227, 235, 251, 257, 264, 279, 286, 289, 292, 343, 344, 353]}, "dispersion_cm-1": {"(ζ, 0, 0)": {"ζ = 0": [0, 0, 0, 181, 181, 181, 184, 185, 190, 199, 199, 203, 203, 204, 210, 243, 253, 258, 258, 262, 262, 269, 274, 278, 331, 331, 334], "ζ = 1/2*": [49, 91, 132, 140, 160, 162, 178, 178, 202, 203, 213, 214, 216, 219, 220, 230, 236, 242, 247, 254, 261, 270, 274, 275, 333, 339, 340], "ζ = 1": [88, 101, 101, 112, 150, 170, 170, 204, 205, 216, 216, 220, 221, 229, 229, 231, 231, 240, 240, 244, 246, 265, 279, 280, 333, 333, 344]}, "(ζ, ζ, 0)": {"ζ = 0": [0, 0, 0, 181, 181, 181, 184, 185, 190, 199, 199, 203, 203, 204, 210, 243, 253, 258, 258, 262, 262, 269, 274, 278, 331, 331, 334], "ζ = 1/4*": [64, 65, 85, 162, 169, 174, 186, 186, 194, 198, 206, 208, 208, 211, 217, 221, 250, 250, 252, 260, 266, 269, 270, 272, 334, 336, 338], "ζ = 1/2": [112, 112, 133, 139, 146, 162, 173, 185, 193, 194, 203, 210, 212, 222, 225, 233, 237, 240, 243, 258, 258, 264, 272, 275, 337, 338, 344]}, "(0, 0, ζ)": {"ζ = 0": [0, 0, 0, 181, 181, 181, 184, 185, 190, 199, 199, 203, 203, 204, 210, 243, 253, 258, 258, 262, 262, 269, 274, 278, 331, 331, 334], "ζ = 1/2*": [140, 149, 151, 151, 154, 155, 156, 156, 170, 170, 184, 189, 189, 190, 224, 247, 248, 248, 254, 277, 286, 287, 287, 290, 344, 344, 345], "ζ = 1": [88, 101, 101, 112, 150, 170, 170, 204, 205, 216, 216, 220, 221, 229, 229, 231, 231, 240, 240, 244, 246, 265, 279, 280, 333, 333, 344]}}, "density_of_states": {"bin_width_cm-1": 20, "percent_of_modes": [0, 0, 0, 1, 2, 3, 4, 9, 11, 11, 13, 10, 8, 12, 5, 0, 4, 7]}, "mean_frequency_cm-1": 220, "mean_frequency_by_element_cm-1": {"Co": 209, "Al": 300}, "debye_temperature_of_the_mean_frequency_K": 421, "widest_gap_cm-1": 29, "branch_groups": [{"branches": 24, "range_cm-1": [0, 302], "kinetic_energy_percent": {"Co": 96}}, {"branches": 3, "range_cm-1": [331, 353], "kinetic_energy_percent": {"Al": 71, "Co": 29}}], "zero_point_energy_meV_per_atom": 40.8, "vibrational_free_energy_meV_per_atom": {"50 K": 41, "100 K": 39, "200 K": 27, "298 K": 4, "600 K": -106, "1000 K": -310}, "vibrational_entropy_J_per_K_mol_atoms": {"50 K": 1.0, "100 K": 6.0, "200 K": 17.5, "298 K": 26.0, "600 K": 42.6, "1000 K": 55.1}, "isochoric_heat_capacity_J_per_K_mol_atoms": {"50 K": 3.2, "100 K": 12.0, "200 K": 20.2, "298 K": 22.6, "600 K": 24.3, "1000 K": 24.7}, "isochoric_specific_heat_at_298_K_J_per_g_K": 0.408, "mean_on_site_force_constant_N_per_m": {"Co": 164, "Al": 151}, "rms_displacement_along_one_axis_at_298_K_Å": {"Co": 0.066, "Al": 0.071}, "rms_displacement_along_one_axis_at_0_K_Å": {"Co": 0.039, "Al": 0.048}, "rms_displacement_by_axis_at_298_K_Å": {"Co": {"c": 0.066, "perpendicular to c": 0.067}, "Al": {"c": 0.071, "perpendicular to c": 0.072}}}, "ground_state": {"method": "r²SCAN", "program": "dft", "energy_above_hull_meV_per_atom": 50, "magnetic_order": "ferromagnetic"}, "notes_on_the_results": {"notes": ["The zone's boundary is listed only where a wave doubles the cell. The softest mode there has 100% of its kinetic energy on Co, and moves the atoms mostly perpendicular to c. Co moves furthest.", "The forces are those of its calculated ferromagnetic order at 0 K."]}, "run_times": {"this_property": ["r²SCAN single point (9 atoms, 648 k-points, spin-polarised): 51 s on 4 vCPUs (Intel Xeon).", "r²SCAN single point, 44 runs (spin-polarised): from 72 s (9 atoms, 648 k-points) to 29 min (54 atoms, 108 k-points) on 16 vCPUs (Intel Xeon), summing to 6.7 h.", "phonopy, phonon spectrum and thermal properties from given force constants (9 atoms): 2 s on 4 vCPUs (AMD EPYC).", "phonopy, phonon density of states from given force constants (9 atoms): 1 s on 4 vCPUs (AMD EPYC).", "phonopy, phonon dispersion from given force constants (9 atoms): 2 s on 4 vCPUs (AMD EPYC).", "Together these used 107 vCPU-hours."]}}